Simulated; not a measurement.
{"formula": "MgTi8O16", "space_group": "P1", "property": "Bader charges", "method": {"name": "r²SCAN+U (U = 1.4 eV on Ti), with Bader's analysis of the density", "program": "our DFT code", "known_error": "In our tests on over 100 crystals, our DFT code's and VASP's mean charges of an element differed by 0.01 e in the median, and by about 0.3 e at most, in perchlorates, where our DFT code's match a calculation with all the electrons."}, "notes": ["Sites are numbered by element in the order of the structure's list, and are given only where an element's atoms differ by 0.05 e or more.", "A Bader charge is not an oxidation state: in a salt it's usually smaller, and in an alloy it also counts how the atoms share the space.", "Our own script averages the atoms' charges, and gives any maximum of the density on a bond between two like atoms of a non-metal or metalloid to those atoms.", "The remaining notes are on the crystal's structure and ground state.", "r²SCAN+U can choose the wrong magnetic order, or give one to a crystal that really has none.", "A U can give moments to a compound with one d electron that really has none, as it does the metal SrVO₃, and VO₂, whose ions really pair.", "With a U, an order of the d orbitals can distort a crystal far more than it really does."], "caution": "The crystal's structure or ground state is in some doubt; see the notes after the results.", "structure": {"cell": {"a": 5.301, "b": 5.577, "c": 9.343, "alpha": 88.4, "beta": 87.05, "gamma": 89.23}, "sites": [["Mg", "1a", 0, 0, 0], ["Ti", "1a", 0.1116, 0.5708, 0.8525], ["Ti", "1a", 0.1305, 0.0995, 0.6207], ["Ti", "1a", 0.3727, 0.6053, 0.3772], ["Ti", "1a", 0.4161, 0.1143, 0.1404], ["Ti", "1a", 0.5861, 0.8914, 0.8542], ["Ti", "1a", 0.6309, 0.3956, 0.6218], ["Ti", "1a", 0.8732, 0.9076, 0.3763], ["Ti", "1a", 0.8865, 0.4327, 0.1435], ["O", "1a", 0.0388, 0.1024, 0.2146], ["O", "1a", 0.0505, 0.6103, 0.2676], ["O", "1a", 0.1642, 0.3379, 0.0019], ["O", "1a", 0.1714, 0.8462, 0.4812], ["O", "1a", 0.3182, 0.3591, 0.5041], ["O", "1a", 0.3301, 0.8578, 0.9998], ["O", "1a", 0.4471, 0.6166, 0.7724], ["O", "1a", 0.4521, 0.1107, 0.7311], ["O", "1a", 0.5484, 0.3977, 0.2266], ["O", "1a", 0.5539, 0.9003, 0.266], ["O", "1a", 0.6719, 0.6559, 0.4816], ["O", "1a", 0.6765, 0.1565, 0.002], ["O", "1a", 0.8195, 0.1445, 0.504], ["O", "1a", 0.8353, 0.666, 0.9997], ["O", "1a", 0.9559, 0.3877, 0.7297], ["O", "1a", 0.9572, 0.8925, 0.787]], "relaxed_in": "r²SCAN+U (U = 1.4 eV on Ti)", "starting_structure": "a calculated one from the Materials Project"}, "values": {"mean_charges_e": {"Mg": 1.74, "Ti": 2.3, "O": -1.26}, "charges_of_unlike_sites_e": {"Ti1": 2.34, "Ti2": 2.15, "Ti3": 2.37, "Ti4": 2.37, "Ti5": 2.35, "Ti6": 2.14, "Ti7": 2.37, "Ti8": 2.35, "O1": -1.36, "O2": -1.22, "O3": -1.3, "O4": -1.22, "O5": -1.19, "O6": -1.31, "O7": -1.24, "O8": -1.24, "O9": -1.25, "O10": -1.23, "O11": -1.22, "O12": -1.31, "O13": -1.2, "O14": -1.29, "O15": -1.23, "O16": -1.36}, "mean_basin_volumes_Å3": {"Mg": 4.3, "Ti": 7.4, "O": 13.3}}, "ground_state": {"method": "r²SCAN+U", "program": "our DFT code", "energy_above_hull_meV_per_atom": 57, "magnetic_order": "ferromagnetic", "kind_of_order_is_decided_in_this_method": false}, "notes_on_the_results": {"notes": ["The remaining notes are on the crystal's structure and ground state.", "The crystal's relaxation began in space group P-1 with 25 atoms in the primitive cell, and didn't keep that symmetry.", "The magnetic order is undecided, since the lowest states are too close to rank with confidence."]}, "run_times": {"this_property": ["Our DFT code, r²SCAN+U single point with Bader charges (25 atoms, 147 k-points, spin-polarised): 2.2 min on 16 vCPUs (AMD EPYC)."]}}